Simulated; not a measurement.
{"formula": "PtS", "space_group": "P4_2/mmc", "property": "an insulator's band gap by Slater's half-occupation idea, a semilocal stand-in for GW", "method": {"name": "the DFT-1/2 method, starting from the crystal as relaxed in r²SCAN", "program": "VASP 6.6.1; Quantum ESPRESSO 7.5 for the free atoms' tabulated potentials", "run_in": "PBEsol-1/2", "in_general": "Ferreira, Marques and Teles's method (2008) adds to PBEsol the change in an atom's potential on losing half an electron, cut off to give the widest gap. It is self-consistent, without spin–orbit coupling. Against Tran and Blaha's measured gaps (2017), ours average 0.3 eV too wide for 32 semiconductors (at worst 1.0), and too narrow for five wide-gap oxides (0.5), seven wide-gap halides (1.0), and copper(I) oxide and halides (0.9). Quantum ESPRESSO's atomic code gives that change in the potential, and VASP the levels. Our own scripts trim the change, add it to the PAW data, choose the shells and radii, and find the band edges.", "caveats": ["Its base functional and its rule for d shells were kept here partly because the alternatives overshot measured gaps further, and this crystal may have been among those compared."]}, "caution": "Some of these results are doubtful; see the notes after them.", "values": {"band_gap_in_PBEsol-1/2_in_eV": 0.61, "excess_of_the_least_direct_gap_over_the_band_gap_in_PBEsol-1/2_in_eV": 0}, "structure": {"cell": {"a": 3.495, "c": 6.112}, "sites": [["Pt", "2c", 0, 0.5, 0], ["S", "2e", 0, 0, 0.25]], "relaxed_in": "r²SCAN", "starting_structure": "a measured one from the Crystallography Open Database"}, "notes_on_the_results": {"notes": ["Band gap in PBEsol-1/2, by VASP, on the structure that r²SCAN gave: 0.61 eV, direct, at M.", "In plain PBEsol, the valence top's projection on the atoms' orbitals is 49% Pt d and 47% Pt s. Half an electron was taken from Pt 5d.", "The radii were scanned on a coarser k-mesh, where plain PBEsol gives a gap of 0.42 eV. With Pt 5d's potential cut off at 2.01, 2.36 and 2.76 Å, the gap is 0.52, 0.58 and 0.43 eV, against 0.42 without it, so 2.27 Å was taken, at the peak of a curve through those. With S 3p's potential cut off at 1.14, 1.34 and 1.57 Å, the gap is 0.36, 0.37 and 0.30 eV, against 0.61 without it, so it was left out.", "With the correction, the projection is 44% Pt d, 42% Pt s and 12% S p at the valence top, and 80% Pt d and 20% S s at the conduction bottom. Both edges have much Pt d in them. The correction lowers all of a shell's orbitals alike, so the method is unreliable for such a gap.", "Band gap in r²SCAN itself, by our DFT code in the ground state: 0.79 eV, direct, at M."], "on_the_method": {"caveats": ["With the correction, the projection is 44% Pt d, 42% Pt s and 12% S p at the valence top, and 80% Pt d and 20% S s at the conduction bottom. Both edges have much Pt d in them. The correction lowers all of a shell's orbitals alike, so the method is unreliable for such a gap."]}}, "run_times": {"this_calculation": ["VASP, PBEsol-1/2 ground state and band-edge search, with the coarser runs that choose the correction (4 atoms, 294 k-points): 2.9 min on 16 vCPUs (AMD EPYC)."]}}